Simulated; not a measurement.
{"formula": "AlN", "space_group": "P6_3mc", "property": "point defect", "of": {"defect": "Sb on Al's site"}, "method": {"name": "r²SCAN supercell at one k-point, searched from several starting structures in PBEsol, corrected for its size, and set against HSE06's band edges, with the energies of the states that are stable or nearly so from a larger supercell of 156 atoms", "program": "VASP 6.6.1, with our DFT code for the band edges and the permittivity, and pydefect 0.10.1 for the correction", "known_error": "This sort of defect wasn't checked systematically, but donors' levels deeper than 0.1 eV were 0.4 eV from measured ones on average, and anion vacancies' 0.6 eV; formation energies were 0.5 eV off for Schottky and Frenkel pairs, nearly all in halides, and a like calculation of neutral oxygen vacancies was 0.8 eV off; those tests had no larger supercell."}, "notes": ["Charges from +2 to −4 were calculated, in a supercell of 64 atoms whose images lie 9.6 Å apart. There, at one mean-value k-point, away from Γ, VASP relaxed 27 defect structures with PBEsol, and then, with r²SCAN, the best at each charge that the defect held. A relaxation stops, often at its first step in the second functional, once it is predicted to gain under 4 meV more in the first or 8 meV in the second, and that gain is counted. One that runs out of steps may have up to 50 meV left. The size correction (after Kumagai and Oba) uses a static permittivity of 7.7 to 9.1 by axis.", "The remaining notes are on the crystal's structure and ground state.", "The gap in r²SCAN is typically 20 to 30% too narrow, by our tests."], "caution": "The crystal's structure or ground state is in some doubt; see the notes after the results.", "values": {"host_band_gap_eV": 5.6, "stable_charges": [2, 1, 0, -1, -2], "transition_levels": [{"charges": "+2/+1", "above_valence_band_eV": 3.2, "below_conduction_band_eV": 2.4}, {"charges": "+1/0", "above_valence_band_eV": 3.35, "below_conduction_band_eV": 2.24}, {"charges": "0/-1", "above_valence_band_eV": 4.83, "below_conduction_band_eV": 0.77}, {"charges": "-1/-2", "above_valence_band_eV": 5.0, "below_conduction_band_eV": 0.6}], "formation_energy_with_fermi_level_at_valence_band_top_eV": {"+2": -1.29, "+1": 1.91, "0": 5.26, "-1": 10.09, "-2": 15.09, "-3": 20.84, "-4": 26.72}, "formation_energy_with_fermi_level_in_mid_gap_eV": 4.3, "growth_for_these_energies": {"favours_the_defect": "most", "chemical_potentials_from_elements_at_0_K_eV": {"Sb": 0.0, "Al": -2.23}, "in_equilibrium_with": ["N₂ gas at 1000 K and 1 bar", "elemental Sb"]}, "unpaired_electrons": {"+2": 0, "+1": 1, "0": 0, "-1": 1, "-2": 0}, "capture_of_a_carrier": {"charge_before": 1, "captures": "hole", "zero_phonon_line_eV": 3.2, "relaxation_energy_eV": 0.87, "mean_phonon_energy_meV": 78, "huang_rhys_factor": 11.2, "classical_barrier_to_nonradiative_capture_eV": 1.55, "emission_peak_if_radiative_eV": 2.33, "emission_width_at_300_K_eV": 0.64}}, "structure": {"cell": {"a": 3.107, "c": 4.979}, "sites": [["Al", "2b", "1/3", "2/3", 0], ["N", "2b", "1/3", "2/3", 0.3816]], "relaxed_in": "r²SCAN", "starting_structure": "a measured one from the Crystallography Open Database"}, "ground_state": {"method": "r²SCAN", "program": "our DFT code", "energy_above_hull_meV_per_atom": 0, "magnetic_order": "none"}, "notes_on_the_results": {"notes": ["Aligned by the mean electrostatic potential, HSE06's valence-band top lies 0.67 eV below r²SCAN's, and its conduction-band bottom 0.02 eV above r²SCAN's, whose gap is 4.91 eV with the supercell's settings. Unless it is said below, a deep level stays put while those edges move, so its depth changes by that edge's shift.", "With r²SCAN, VASP also relaxed the states that are stable or nearly so in a larger supercell, of 156 atoms whose images lie 12.3 Å apart, and corrected them likewise. That changed their energies by −0.11 eV at +2, −0.06 eV at +1, +0.08 eV at 0, +0.06 eV at −1, +0.08 eV at −2, +0.15 eV at −3 and +0.17 eV at −4. The results include those changes, while the structures, the relaxation that follows a capture and any other state's energy are the first cell's. Counting from the valence-band top, the first cell alone gave (+2/+1) at 3.15 eV; (+1/0) at 3.22 eV; (0/−1) at 4.86 eV; (−1/−2) at 4.97 eV. A still larger cell might move (+1/0) and the formation energy by up to as much again, either way.", "At a charge of +2, it has 4 N at 1.99 Å, where Al had 4 N at 1.89 Å. At a charge of +1, with one unpaired electron and 90% of the atoms' spin on four N and one Sb, it has 4 N at 2.08 to 2.14 Å, where Al had 4 N at 1.89 Å. At a charge of 0, it has 3 N at 2.08 Å, where Al had 4 N at 1.89 Å (of which 1 N is now 2.68 Å away), and one N atom has moved 0.8 Å away from the defect's site. At a charge of −1, with one unpaired electron and 68% of the atoms' spin on one Sb and one N, it has 4 N at 2.12 to 2.57 Å, where Al had 4 N at 1.89 Å, and lies 0.3 Å off the site, and one N atom has moved 0.8 Å away from the defect's site. At a charge of −2, it has 3 N at 2.16 to 2.49 Å, where Al had 4 N at 1.89 Å (of which 1 N is now 2.84 Å away), and lies 0.4 Å off the site, and one N atom has moved 0.8 Å away from the defect's site.", "At a charge of +1 the defect can capture a hole from the valence-band top, which frees 3.20 eV. The atoms then move, by 1.0 amu^½ Å in mass-weighted distance, and give 0.87 eV to phonons, so the emission peaks at 2.33 eV. Of that relaxation, 0.17 eV is the correction for the cell's size, mostly for the ions' polarisation beyond it. The motion and its forces are only those within the cell. By the forces that set off that motion, the phonons' mean energy is 78 meV, and so the Huang–Rhys factor is 11. That makes the band 0.61 eV wide at half its height in the cold, and 0.64 eV at 300 K. The two states' parabolas cross 1.5 eV up, which is the classical barrier to capture without light. Any error in HSE06's gap passes into these energies. Stiff modes rule the phonons' mean energy, so the Huang–Rhys factor is a lower bound. In our tests in GaN, this method's emission peaks were 0.15 to 0.9 eV too low.", "N₂ is taken as no richer than at 1000 K and 1 bar, and all else is at 0 K. With the Fermi level less than 0.65 eV above the valence-band top its energy is below zero, so it would form until it had pushed the Fermi level back.", "The size correction reaches 2.5 eV in the first supercell, so the energy at a charge of +2 and −4 is less sure. The charges +1 and −1 are stable by 0.08 eV at most, which is within this method's error, so they may not all be stable. Only the nearest neighbours are listed, so longer bonds may be left out. HSE06 often makes so wide a gap too narrow, by a few tenths of an eV or, in the widest, by over 2 eV, so levels may lie further from one edge or both than is given, and one just inside the true gap may be missed. The edges' error also passes into the formation energies of charged states, and of those with a shallow or localised carrier.", "The functionals r²SCAN, HSE06 and DD-RSH-CAM agree that this defect can turn positive (a donor level) or negative (an acceptor level), but not on its charges: in r²SCAN it is stable at a charge of +2, +1, 0, −1 and −2; in HSE06 at +2, 0 and −2; in DD-RSH-CAM at +2, 0, −2 and −4. A level counts here however deep it is, and needn't dope the crystal. Further charges may be stable in HSE06 and DD-RSH-CAM. Of the levels that can be compared, (+2/0) differs most: HSE06 and DD-RSH-CAM put it 58% and 62% of the way up their gaps, and differ by 4% of the gap. These results aren't independent: each hybrid starts from r²SCAN's structures and spins and tries no other charge, and r²SCAN takes HSE06's band edges.", "Across a series of dopants on Al's site in this crystal, r²SCAN, HSE06 and DD-RSH-CAM mostly agree on the trend of the levels that all three give as values. Among 11 dopants, 52 pairs of those levels have the same charges and lie at least 5% of the gap apart in some functional, and all three put 49 of these pairs in the same order. That leaves out any level that one of them doesn't settle, on which they may agree less. On whether a dopant can turn positive, negative, both or neither anywhere in the gap, they agree for 10 of the 13 whose stable charges all three give.", "The remaining notes are on the crystal's structure and ground state.", "Only estimates put some other structures of this formula higher, so one may still be lower. They rest partly on a stored DFT result in our DFT code's r²SCAN, and partly on structures that a learned potential relaxed, and DFT didn't."]}, "run_times": {"this_property": ["Our DFT code, r²SCAN single point (4 atoms, 320 k-points): 4 s on 4 vCPUs (AMD EPYC).", "Our DFT code, HSE06 single point (4 atoms, 144 k-points): 3 s on 16 vCPUs (AMD EPYC).", "Our DFT code, r²SCAN single point with band energies (4 atoms, 600 k-points, bands at 4 k-points): 4 s on 4 vCPUs (AMD EPYC).", "Our DFT code, r²SCAN DFPT Γ-point phonons, permittivity and Born charges with their ground state (4 atoms, 320 k-points, further k-points of its own for the field's response): 8 s on 4 vCPUs (Intel Xeon).", "pydefect, finite-size charge corrections, 36 runs: 1 to 3 s each on 4 vCPUs (AMD EPYC), summing to 70 s.", "Its runs, timed or not, include those on the perfect crystal, and any on an element, but not those behind its hull of competing phases."]}}